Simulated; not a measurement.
{"molecule": "SiH2(OH2)", "what": "The cross section and rate for the ionisation of aquadihydridosilicon by electrons, with its polarisability, in the gas", "formula": "H4OSi", "ligands": {"OH2": "aqua"}, "about": "Each species is calculated as one molecule in vacuum, in its lowest form found. Molecules are chosen to fill series, and some have never been made.", "series": ["The ions of MH2(OH2), in the gas", "The ions of SiH2L (L neutral), in the gas"], "method": {"structure": "The lowest form found of the neutral, a singlet, from starts that the learned potential OrbMol-v2 proposed. It was relaxed in ωB97X-D3(BJ), in PySCF.", "cross_section": "The binary-encounter-Bethe (BEB) model of Kim and Rudd (Phys. Rev. A 50, 3954), a formula with no fitted constant, on the binding and kinetic energies of Hartree–Fock orbitals from PySCF 2.15.1. Those are in def2-TZVP. The level with the largest share (96%) of the orbital that ωB97X-D3(BJ)'s ion lacks is moved to ωB97M-V's vertical ionisation energy, as is any that lies above that, and the others keep Hartree–Fock's energies, which are often too deep. The rates depend strongly on those levels, so they're rougher than the peak. It's the total over all the ions that a collision gives, but leaves out excitation followed by autoionisation. Orbitals of like energies are listed together. Atoms beyond Ne have that basis uncontracted, and SBKJC core potentials, after Huo and Kim (Chem. Phys. Lett. 319, 576). Ionisation from those cores is left out.", "on_G₀W₀'s_levels": "The same sum, on ωB97X-D3(BJ)'s orbitals in that basis, with their binding energies from PySCF's G₀W₀ (density-fitted, by analytic continuation), and with no level moved. Each estimates a band of the photoelectron spectrum, without spin–orbit coupling, though beyond about 20 eV a real band often breaks up into satellites. Levels that DFT puts deeper than 40 eV only keep DFT's energies, and are marked so. A level's make-up is Löwdin's, in the free atoms' orbitals.", "dipole_and_polarisability": "ωB97M-V without its VV10 term, in PySCF, with all electrons in x2c-TZVPPall and diffuse functions. The polarisability is the electronic part alone, from the dipole in small static fields."}, "checks_against_measurements": ["On 13 measured peak cross sections of main-group molecules (etchants, CO2 and halides of Si, Ga, Ge and Sn), BEB on Hartree–Fock's levels is off by a mean of 1.54 Å² (20.6%), and it misses the limits that were set beforehand (20% in values, 50% in their differences, and 85% of those with the right sign). Its mean signed error is -9.8%, and its largest is 3.71 Å². Its differences between related molecules are 38% off, and 10 of the 11 that are clearly not zero have the right sign. On those 13, BEB on G₀W₀'s levels is off by 22.7%, and misses the limits too. On 7 more (alcohols, oxides of nitrogen and C2H2), which are too few to judge, the two are off by 12.5% and 20.6%, or 16.1% and 19.5% with a rough value for SiMe4.", "The rates, and the cross sections away from the peak, aren't checked.", "On 240 measured photoelectron bands up to 20 eV, of 50 small closed-shell molecules with no metal (matched in order), G₀W₀ is off by a mean of 0.24 eV (1.6%) and at most 1.0 eV, which passes the limit of 3% that was set beforehand. On 58 measured first bands of closed shells, many with heavy atoms, G₀W₀ is off by a mean of 0.15 eV (1.3%) and at most 0.5 eV, which passes the limit of 3% that was set beforehand. Radicals' aren't checked.", "On 16 measured polarisabilities (of hydrides, halides, three metallocenes and OsO4), ωB97M-V is off by a mean of 0.31 Å³ (3.6%), which passes the limit of 6% that was set beforehand, as do its trends. It had no case like this one, so this counts as unchecked."], "vertical_ionisation_energy_eV": {"ωB97M-V": 8.11, "PBE0-D3(BJ)": 7.97, "r²SCAN-D4": 7.89, "B2GP-PLYP-D3(BJ)": 7.99, "CCSD(T)": 8.13}, "Hartree–Fock_orbitals_[binding_eV,kinetic_eV,electrons]": [[7.9, 11.9, 2, "moved to the ionisation energy"], [11.5, 16.1, 2], [15.4, 34.9, 2], [17.5, 50.9, 2], [20.0, 40.1, 2], [22.1, 49.4, 2], [39.4, 71.5, 2], [562.2, 794.4, 2]], "BEB_cross_section_Å²": {"10 eV": 0.699, "12 eV": 1.43, "15 eV": 2.57, "20 eV": 4.08, "30 eV": 6.03, "50 eV": 7.19, "70 eV": 7.19, "100 eV": 6.71, "200 eV": 5.06, "500 eV": 2.88, "1000 eV": 1.73}, "its_peak": {"eV": 59, "Å²": 7.26}, "BEB_rate_coefficient_for_Maxwellian_electrons_m³_per_s": {"kT = 2 eV": {"value": 7.3e-16, "with_the_methods'_highest_and_lowest_ionisation_energies": [7.2e-16, 8.4e-16]}, "kT = 3 eV": {"value": 3.9e-15, "with_the_methods'_highest_and_lowest_ionisation_energies": [3.9e-15, 4.4e-15]}, "kT = 5 eV": {"value": 1.8e-14, "with_the_methods'_highest_and_lowest_ionisation_energies": [1.8e-14, 1.9e-14]}, "kT = 10 eV": {"value": 6.8e-14, "with_the_methods'_highest_and_lowest_ionisation_energies": [6.8e-14, 7.1e-14]}}, "on_G₀W₀'s_levels": {"G₀W₀_levels_[binding_eV,kinetic_eV,electrons,make-up]": [[8.2, 12.5, 2, "63% Si 3p, 25% Si 3s"], [11.1, 17.0, 2, "60% H 1s, 34% Si 3p"], [14.3, 43.6, 2, "58% O 2p, 21% H 1s"], [16.0, 46.8, 2, "61% O 2p"], [18.3, 36.1, 2, "55% O 2p, 26% Si 3s"], [21.1, 50.4, 2, "70% O 2p, 27% H 1s"], [34.7, 72.0, 2, "70% O 2s, 24% H 1s"], [525.6, 793.8, 2, "100% O 1s", "DFT's"]], "BEB_cross_section_Å²": {"10 eV": 0.664, "12 eV": 1.44, "15 eV": 2.63, "20 eV": 4.31, "30 eV": 6.38, "50 eV": 7.62, "70 eV": 7.63, "100 eV": 7.12, "200 eV": 5.37, "500 eV": 3.05, "1000 eV": 1.83}, "its_peak": {"eV": 59, "Å²": 7.7}, "BEB_rate_coefficient_for_Maxwellian_electrons_m³_per_s": {"kT = 2 eV": 7.2e-16, "kT = 3 eV": 4e-15, "kT = 5 eV": 1.8e-14, "kT = 10 eV": 7.1e-14}, "agreement": "Its first level, at 8.15 eV, is within 1% of ωB97M-V's vertical ionisation energy. Its peak is 6% above that on Hartree–Fock's levels, and its rate at kT = 3 eV is 1% above theirs."}, "in_ωB97M-V": {"dipole_moment_D": 4.22, "mean_polarisability_Å³": 7.13}, "atoms_in_ωB97X-D3(BJ)_Å": "Si 0.000 0.000 0.000; H 1.251 0.741 0.433; H -0.443 1.123 -0.934; O 1.117 -0.765 -1.566; H 0.601 -1.409 -2.065; H 1.386 -0.064 -2.172", "run_times": ["ωB97X-D3(BJ) relaxations of a neutral species, with its vibrations, and its single points in four functionals and with spin–orbit coupling, and its ions at that structure, its Hartree–Fock orbitals and its dipole in small fields, in PySCF (6 atoms): 92 s on 4 vCPUs (AMD EPYC).", "ωB97X-D3(BJ) single points of a neutral and its cation, with the neutral's Hartree–Fock orbitals and G0W0 levels, in PySCF (6 atoms): 17 s on 4 vCPUs (Intel Xeon)."]}